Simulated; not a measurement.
{"formula": "ScNbNi2Sn2", "space_group": "R3m", "property": "band gap under pressure", "method": {"name": "r²SCAN, from cells of slightly less and more volume with the shape and atoms relaxed, at 0 K", "program": "dft", "known_error": "In our tests of r²SCAN on nine mostly stiff crystals without moments, the gap's dE/d ln V was on average 1.0 eV from the measured one and its dE/dP 7 meV per GPa, though a soft crystal's error per GPa can be many times that."}, "notes": ["The slopes leave out spin–orbit coupling, which can change them.", "The remaining notes are on the crystal's structure and ground state.", "In an intermetallic compound, boride, carbide or silicide of a transition metal, the gap in r²SCAN can be too wide as well as too narrow."], "caution": "Some of these results are doubtful; see the notes after them.", "values": {"gap_slope_with_pressure_meV_per_GPa": 0.9, "gap_slope_with_log_volume_eV": -0.11, "least_direct_gap_slope_with_log_volume_eV": -0.9, "hydrostatic_bulk_modulus_GPa": 129}, "structure": {"cell": {"a": 4.255, "c": 20.932}, "sites": [["Sc", "3a", 0, 0, 0], ["Nb", "3a", 0, 0, 0.4976], ["Ni", "3a", 0, 0, 0.3787], ["Ni", "3a", 0, 0, 0.8703], ["Sn", "3a", 0, 0, 0.2492], ["Sn", "3a", 0, 0, 0.7491]], "relaxed_in": "r²SCAN", "starting_structure": "a calculated one from the Materials Project"}, "ground_state": {"method": "r²SCAN", "program": "dft", "energy_above_hull_meV_per_atom": 0, "band_gap_eV": 0.54, "band_gap_with_spin_orbit_eV": 0.5, "magnetic_order": "none"}, "notes_on_the_results": {"notes": ["With 2% less and more volume (steps of 0.02 in ln V), and the shape and atoms relaxed, the pressure changes by +2.70 and −2.46 GPa, which is a bulk modulus of 129 GPa. Each 1% of volume changes a by 0.32% and c by 0.35%.", "The r²SCAN gap changes by +2 meV when squeezed and by −2 meV when stretched, so dE/d ln V is −0.11 eV and dE/dP is 0.9 meV per GPa.", "The least direct gap changes by +18 meV when squeezed and by −18 meV when stretched, so its dE/d ln V is −0.90 eV and its dE/dP is 7.0 meV per GPa.", "A slope of under 1 eV in the volume is within the method's error, so even its sign is unsure."]}, "run_times": {"this_property": ["r²SCAN relaxation in a fixed cell, 5 runs (6 atoms, 392 k-points): from 13 s (1 step) to 39 s (4 steps) on 4 vCPUs (AMD EPYC), summing to 2.0 min.", "r²SCAN single point with band energies, 3 runs (6 atoms, 242 k-points, bands at 40 k-points): 10 to 12 s each on 4 vCPUs (AMD EPYC), summing to 33 s.", "Together these used 10 vCPU-minutes."]}}